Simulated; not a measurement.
{"material": "amorphous Al₈₉Si₁₁ oxynitride with 42% N", "nominal_atomic_percent": {"Al": 38.95, "N": 23.62, "O": 32.62, "Si": 4.81}, "how_its_cells_were_made": "The learned potential PET-MAD-S 1.6 cooled 6 melts of about 104 atoms (starting temperature 3600 to 4100 K) at 79 to 250 K/ps, with its pressure corrected to DFT's, to 45% of their starting temperature, and then to 300 K in a few ps. VASP, in r²SCAN+rVV10 without spin, then relaxed each glass's atoms and volume at 0 K. Springs kept the hot anions from pairing. So fast a quench leaves more disorder than a real glass has, and the composition may really crystallise or unmix.", "cell": "Number 5 of 6. One cell's values scatter about the glass's.", "atoms_in_the_cell": {"Al": 41, "N": 25, "O": 34, "Si": 5}, "structure": {"method": "A learned potential's quench, last relaxed in r²SCAN+rVV10 by our DFT code.", "cubic_cell_side_angstrom": 10.504, "positions_angstrom": {"Al": [[4.29, 2.12, 3.26], [3.15, 8.04, 2.64], [6.08, 0.45, 8.86], [3.15, 6.99, 10.14], [4.29, 6.89, 5.52], [6.55, 0.51, 1.28], [3.72, 1.44, 0.3], [0.86, 0.75, 7.91], [5.39, 5.54, 3.38], [8.35, 5.16, 2.81], [8.56, 2.26, 3.52], [3.93, 8.71, 7.4], [4.98, 8.59, 10.19], [7.89, 8.42, 0.47], [2.12, 9.35, 10.21], [1.74, 0.28, 2.61], [2.25, 1.92, 5.63], [2.12, 4.81, 6.26], [0.55, 10.23, 5.04], [8.8, 0.57, 9.31], [9.6, 3.14, 8.44], [4.77, 3.93, 6.64], [10.23, 4.38, 5.24], [8.78, 8.63, 5.95], [0.63, 4.71, 0.85], [6.83, 0.35, 4.3], [6.33, 8.04, 5.17], [8.64, 5.36, 10.47], [1.8, 6.0, 3.61], [1.09, 1.79, 0.11], [2.88, 4.16, 9.26], [3.85, 10.03, 4.82], [3.3, 5.01, 1.67], [10.43, 7.5, 1.67], [6.16, 5.75, 0.34], [10.42, 8.4, 9.11], [6.11, 3.45, 1.59], [7.49, 8.02, 8.47], [7.42, 5.53, 5.85], [1.04, 7.4, 6.32], [4.05, 1.46, 7.51]], "N": [[8.32, 1.93, 7.83], [10.1, 4.59, 9.63], [2.12, 0.39, 0.74], [7.76, 1.66, 5.31], [6.59, 4.06, 6.59], [8.96, 8.53, 1.91], [10.48, 10.4, 3.33], [10.48, 0.9, 6.3], [0.18, 7.04, 7.93], [2.36, 1.95, 3.29], [7.58, 6.84, 9.99], [3.38, 8.52, 9.1], [8.77, 9.18, 9.44], [9.73, 4.39, 7.05], [7.73, 9.18, 4.49], [10.1, 3.16, 3.81], [1.71, 4.56, 2.51], [10.38, 1.59, 9.27], [7.81, 0.65, 2.69], [5.15, 1.74, 1.5], [1.03, 5.89, 5.25], [6.05, 6.26, 4.88], [9.66, 5.73, 1.55], [3.68, 6.31, 3.12], [2.36, 5.43, 0.07]], "O": [[3.41, 8.32, 0.94], [4.94, 6.8, 10.18], [3.78, 5.26, 6.07], [10.5, 8.64, 5.61], [0.41, 2.83, 1.34], [5.1, 0.72, 4.15], [1.35, 7.49, 2.75], [3.99, 2.48, 5.87], [2.98, 9.67, 3.21], [4.21, 10.28, 6.67], [5.3, 7.76, 6.79], [8.68, 5.34, 4.58], [4.42, 0.81, 9.31], [5.9, 1.52, 7.44], [8.31, 9.98, 6.98], [7.6, 3.47, 2.67], [4.83, 4.55, 0.91], [7.87, 7.32, 6.75], [2.78, 7.83, 6.23], [2.3, 1.61, 7.52], [7.22, 4.26, 0.2], [6.7, 5.87, 2.18], [2.22, 0.17, 5.27], [2.59, 2.72, 10.24], [1.75, 4.83, 8.0], [6.1, 9.17, 8.8], [6.24, 9.26, 0.88], [1.05, 9.71, 8.69], [5.01, 3.76, 3.28], [4.74, 8.51, 4.49], [1.42, 3.41, 5.59], [0.79, 8.1, 0.16], [4.17, 3.56, 8.25], [7.24, 0.92, 10.14]], "Si": [[8.86, 0.94, 6.5], [1.04, 3.05, 2.94], [8.91, 9.77, 3.0], [0.1, 5.38, 8.15], [7.07, 2.49, 6.78]]}}, "density": {"method": "The volume that VASP's r²SCAN+rVV10 gave after the learned potential's quench.", "known_error": "It was 4% from the measured density (root mean square) in 45 oxide glasses and dense films.", "g_per_cm3": 3.07}, "thermal_conductivity": {"method": "Calculated by the harmonic theory of Allen and Feldman, in r²SCAN+rVV10 without spin, by our plane-wave PAW DFT code. That relaxed the cell's atoms again at its volume, to 0.003 eV/Å, and found its force constants by perturbation theory, at 500 eV and Γ. They were interpolated to 4×4×4 wavevectors, with the long-ranged forces of the Born charges. A mode's diffusivity sums its couplings to the others by the heat flux, and we gave that sum's delta function a Gaussian's standard deviation of 1.5 meV, which is four spacings of the lower half of the modes. The modes have Bose–Einstein statistics, and the structure is frozen at every temperature. Anharmonicity, the long free paths of sound waves, any electrons' heat and a film's interfaces are left out.", "known_error": "It usually reads low, and it failed its check on films. For about 55 bulk oxide glasses at room temperature, it gave a median 0.8 of the measured value, and 0.65 to 1.1 for eight in ten. About a quarter of those were measured as diffusivities, which we multiplied by our own heat capacities. For 19 oxide and nitride films the median was 0.8 too, but that range was 0.5 to 1.6, and it predicted the changes between one laboratory's films no better than assuming none. In–Zn and In–Ga–Zn oxides read 0.45 to 0.75, and no oxide of Hf or Zr could be checked. Other temperatures are nearly unchecked, and the cold values can be much lower still, as Si₃N₄'s was at 100 K.", "cautions": ["Some of these results are doubtful; see the notes after them."], "at_300_k_w_per_m_k": 1.47, "along_x_y_and_z_at_300_k_w_per_m_k": [1.63, 1.51, 1.28], "by_temperature_w_per_m_k": {"100 K": 0.543, "150 K": 0.877, "200 K": 1.14, "250 K": 1.33, "300 K": 1.47, "400 K": 1.66, "500 K": 1.76, "600 K": 1.83}, "notes_on_the_results": {"cautions": ["In this cell, some interpolated modes away from Γ are imaginary, and are left out.", "In this cell, halving or doubling the Gaussian changes the value at 100 K by 12%."]}}, "dielectric_response": {"method": "Perturbation theory in r²SCAN+rVV10 by our DFT code, on a shifted 2×2×2 mesh, with the ions' part from the harmonic modes at Γ. One soft mode can dominate that part in a cell.", "known_error": "These weren't themselves checked against measurements. In 356 oxide cells both constants were a median 2% above those of a method in VASP, whose static constant erred by about 25% against measured oxides. That one was 1.6 to 1.8 times too high for five of nine films with much La or Zr, and only 0.4 to 0.6 of the four highest measured constants, those of Nb₂O₅, SrTa₂O₆, LaLuO₃ and a bismuth borate.", "electronic_dielectric_constant": 3.41, "static_dielectric_constant": 9.79, "mean_born_charges_e": {"Al": 2.71, "N": -2.29, "O": -2.01, "Si": 2.92}}, "notes_on_the_results": {"remarks": ["1 of the 6 melts showed Bragg peaks at first, and ended amorphous only when cooled again, faster."]}, "run_times": ["r²SCAN+rVV10 relaxation, perturbation theory with a field and Allen–Feldman sums in our DFT code (105 atoms): 371 s on 16 vCPUs (AMD EPYC)."]}